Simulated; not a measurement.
{"formula": "CuAsSe2", "space_group": "Cm", "property": "one free layer's structure and bands, and the energy to peel it off the crystal", "method": {"name": "r²SCAN+rVV10, with HSE06 for the gap that is marked so", "program": "dft", "known_error": "In our tests its exfoliation energies lay within the wide scatter of measurements for three crystals and 35% under the one measurement for a fourth, the gaps of 11 monolayers were on average a fifth narrower than tunnelling spectra give on a substrate (which itself narrows them), and the ionisation energies of three dichalcogenides were within 0.15 eV of the usual values on a substrate, so that with the narrow gaps their affinities came out 0.4 to 0.6 eV too large, while wide-gap BN's ionisation energy was 1.5 eV too small. Those tests were all without HSE06."}, "notes": ["Energies are for each Å² that the layer has in the crystal.", "X lies along the layer's a, and Y along its b.", "The layer is polar, so its ionisation energies and affinities are for its lower face and then its upper one, by the heights in its structure.", "The layer's values leave out spin–orbit coupling.", "The shortest contact between the crystal's layers is Se–Se.", "The layer was relaxed with about 14 Å of vacuum between its images, keeping its symmetry, and wasn't tested for distortions or unstable vibrations. Its cell is converged to about 0.3% by its stress, with any steps made between relaxations in fixed cells.", "The space group and the ground state are the bulk crystal's, as are the sizes of the errors in the later notes, though their warnings about the method hold for the layer too.", "The remaining notes are on the crystal's structure and ground state.", "r²SCAN+rVV10 puts Cu's and Ag's filled d levels too high, so such a compound's gap is typically 0.6 to 1.1 eV too narrow, and can close."], "caution": "Some of these results are doubtful; see the notes after them.", "values": {"exfoliation_energy_meV_per_Å2": 17.6, "exfoliation_energy_meV_per_atom": 75, "exfoliation_energy_from_a_better_stacking_meV_per_Å2": 20.9, "layer_band_gap_eV": 0.16, "layer_gap_is_direct": false, "layer_least_direct_gap_eV": 0.59, "layer_valence_top_at": "Γ", "layer_conduction_bottom_at": "Y", "layer_band_gap_hse06_eV": 0.56, "layer_ionisation_energy_eV": [4.82, 4.92], "layer_electron_affinity_eV": [4.65, 4.76], "layer_step_in_vacuum_level_eV": 0.11, "layer_magnetic_order": "none", "layer_thickness_between_outermost_nuclei_Å": 2.79, "layer_strain_when_freed_percent": {"least": -4.4, "greatest": 1.4}, "layer_spacing_in_the_crystal_Å": 5.65, "shortest_contact_between_layers_Å": 3.59}, "structure": {"free_layer": {"layer_group_in_its_standard_setting": "pm11", "cell": {"a": 3.791, "b": 4.346, "gamma": 90.0}, "columns": ["element", "x", "y", "height_Å"], "atoms": [["Cu", 0.0, 0.127, 0.538], ["As", 0.5, 0.806, -0.942], ["Se", 0.0, 0.4241, -1.397], ["Se", 0.5, 0.8605, 1.397]], "relaxed_in": "r²SCAN+rVV10"}, "bulk_crystal": {"cell": {"a": 11.334, "b": 3.74, "c": 4.547, "beta": 94.95}, "sites": [["Cu", "2a", 0, 0, 0], ["As", "2a", 0.3642, 0, 0.6302], ["Se", "2a", 0.571, 0, 0.7468], ["Se", "2a", 0.8316, 0, 0.2536]], "relaxed_in": "r²SCAN+rVV10", "starting_structure": "a calculated one from the Alexandria database"}}, "ground_state": {"method": "r²SCAN+rVV10", "program": "dft", "energy_above_hull_meV_per_atom": 116, "magnetic_order": "none"}, "notes_on_the_results": {"notes": ["By an estimate from runs of rigid layers, the crystal would gain 3.3 meV/Å² by sliding its layers to another stacking.", "Where the edges lie is less sure than the gap, since other valleys may come close.", "In HSE06, by the DFT code, at the same positions and without spin–orbit coupling or a dipole correction, the layer's gap is 0.56 eV, indirect by 0.39 eV. The crystal's gap in HSE06 is 0.17 eV.", "The remaining notes are on the crystal's structure and ground state.", "Another structure of this formula, one built by analogy with a form of CuSbSe₂, in space group Pnma, lies 93 meV per atom below the crystal."]}, "run_times": {"this_property": ["r²SCAN+rVV10 single point, 31 runs (4 atoms): from 15 s (180 k-points, spin-polarised, cell with vacuum) to 65 s (2,160 k-points) on 16 vCPUs, summing to 20 min.", "r²SCAN+rVV10 single point, 2 runs (4 atoms, cell with vacuum): 11 s (56 k-points) and 25 s (180 k-points) on 4 vCPUs (Intel Xeon).", "r²SCAN+rVV10 relaxation in a fixed cell, 6 runs (4 atoms, 180 k-points, cell with vacuum): from 12 s (5 steps) to 21 s (6 steps) on 16 vCPUs (Intel Xeon), summing to 96 s.", "r²SCAN+rVV10 single point with band energies, 2 runs (4 atoms, 56 k-points, cell with vacuum): 15 s (bands at 25 k-points) and 22 s (bands at 119 k-points) on 4 vCPUs (Intel Xeon).", "HSE06 single point with band energies, 5 runs (4 atoms): from 28 s (162 k-points, bands at 5 k-points) to 41 s (70 k-points, bands at 20 k-points) on 16 vCPUs (Intel Xeon), summing to 2.8 min.", "HSE06 single point, 2 runs (4 atoms): 13 s (162 k-points) and 27 s (70 k-points) on 16 vCPUs (Intel Xeon).", "Together these used 6.6 vCPU-hours."]}}